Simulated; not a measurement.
{"formula": "MoPd5Ag2", "space_group": "I4/mmm", "property": "electric field gradients and quadrupole couplings", "method": {"name": "r²SCAN", "program": "our DFT code", "known_error": "In our tests on 74 crystals, none a known magnet or with a U, 83 quadrupole couplings lay typically 10% from the measured ones, but small ones can be far off, and in four salts with nearly degenerate d orbitals Fe's Mössbauer splittings were mostly 1.6 to 3 times too large."}, "notes": ["The gradients are for atoms at rest. Vzz is the tensor's principal value of largest size. A coupling is the size of eQVzz/h, for the isotope's tabulated quadrupole moment Q (Stone, IAEA, INDC(NDS)-0833, 2021). A site's number counts its element's sites in the structure's order.", "The gradients are those of the magnetic state, whose order, uneven filling of the orbitals or slight distortion can give a site a gradient or an asymmetry that the structure's symmetry forbids. Where it makes a site's atoms differ, the largest is given. An NQR line leaves out the hyperfine field of that order, which would split it.", "The remaining notes are on the crystal's structure and ground state.", "r²SCAN can give a metal moments that are too large, or that the real one lacks, and can choose the wrong order."], "caution": "Some of these results are doubtful; see the notes after them.", "structure": {"cell": {"a": 3.967, "c": 15.731}, "sites": [["Mo", "2a", 0, 0, 0], ["Pd", "2b", 0, 0, 0.5], ["Pd", "8g", 0, 0.5, 0.118], ["Ag", "4e", 0, 0, 0.2523]], "relaxed_in": "r²SCAN", "starting_structure": "a calculated one from the Alexandria database"}, "values": {"sites": {"Mo": {"Vzz_1e21_V_per_m2": -2.23, "asymmetry": 0.11, "Vzz_axis": "along c", "isotope": "95Mo", "quadrupole_coupling_size_MHz": 1.19, "highest_NQR_line_MHz": 0.355}, "Pd1": {"Vzz_1e21_V_per_m2": -9.44, "asymmetry": 0.03, "isotope": "105Pd", "quadrupole_coupling_size_MHz": 151, "highest_NQR_line_MHz": 45.2}, "Pd2": {"Vzz_1e21_V_per_m2": -6.12, "asymmetry": 0.06, "isotope": "105Pd", "quadrupole_coupling_size_MHz": 97.7, "highest_NQR_line_MHz": 29.3}, "Ag": {"Vzz_1e21_V_per_m2": -1.16, "asymmetry": 0.02}}}, "ground_state": {"method": "r²SCAN", "program": "our DFT code", "energy_above_hull_meV_per_atom": 31, "magnetic_order": "antiferromagnetic"}, "notes_on_the_results": {"notes": ["At Mo, a coarser mesh of k-points changes the gradient by 7%.", "By Löwdin's projections, Mo's d orbitals hold 5.05 electrons, and dxy + dx²−y² − (dxz + dyz)/2 − dz² is −0.08, with z along the axis of Vzz. These counts move charge from anions to cations, so they compare only between sites with like neighbours, and to about 0.03 electron. A positive imbalance makes Vzz more positive, but uneven p orbitals, which aren't counted, often outweigh it.", "The gradient at Pd1 and Pd2 is what is left of large parts that cancel. In our repeats of gradients over 0.3 × 10²¹ V/m² that passed our other checks, our DFT code's and VASP's sizes differed by over a quarter at 3 of 36 sites of Pd and 12 of 55 of Pt.", "At Pd1, Pd2 and Ag, a coarser mesh of k-points may change the gradient by up to a quarter, or by 0.04 × 10²¹ V/m² where it is small."]}, "run_times": {"this_property": ["Our DFT code, r²SCAN single point with electric field gradients, 2 runs (16 atoms, spin-polarised): 3.0 min (420 k-points) and 3.5 min (768 k-points) on 16 vCPUs (Intel Xeon).", "Our DFT code, r²SCAN single point (16 atoms, 400 k-points, spin-polarised): 2.5 min on 16 vCPUs (Intel Xeon).", "Together these used 2.4 vCPU-hours."]}}